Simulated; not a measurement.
{"formula": "C12H8Ag2FeN8", "space_group": "C2/c", "property": "surface energy and band edges", "of": {"face": "(0 0 1)", "termination": "half a plane of Ag, with CH at 1.10 Å beneath it as cut"}, "method": {"name": "r²SCAN+rVV10 on a slab, with HSE06 for the band edges that are marked so", "program": "dft", "known_error": "In our tests on ten faces, ionisation energies were on average 0.4 eV off in HSE06 and 0.8 in r²SCAN, and up to 1.1 and 1.7 too low (MgO), and seven faces' affinities 0.3 and 0.4 eV off on average, and up to 0.9 and 1.2; the surface energy is untested."}, "notes": ["The cut leaves half of one plane on each side, and a face that ends in a whole plane can have very different values.", "The cut breaks 3.8 Ag–C (2.05 to 2.13 Å) and 1.9 Ag–N (2.45 Å) bonds per nm², besides 1.9 Ag–Ag (2.86 Å) and 1.9 Ag–C (2.88 Å) contacts, for the two new faces together.", "The slab is bare and stoichiometric. A learned potential (PET-OMat) chose its cut and starting positions, from which r²SCAN+rVV10 relaxed it, with its middle held. A reconstruction may have been missed.", "The remaining notes are on the crystal's structure and ground state.", "The gap in r²SCAN+rVV10 is typically 20 to 30% too narrow, by our tests."], "caution": "Some of these results are doubtful; see the notes after them.", "structure": {"cell": {"a": 6.813, "b": 15.628, "c": 13.19, "beta": 97.88}, "sites": [["Ag", "4e", 0, 0.3302, 0.25], ["Ag", "4e", 0, 0.5131, 0.25], ["Fe", "4a", 0, 0, 0], ["C", "8f", 0.0467, 0.314, 0.9236], ["C", "8f", 0.0851, 0.1582, 0.1156], ["C", "8f", 0.1398, 0.257, 0.8659], ["C", "8f", 0.1507, 0.3865, 0.9596], ["C", "8f", 0.2139, 0.3795, 0.3681], ["C", "8f", 0.2348, 0.4831, 0.6676], ["N", "8f", 0.156, 0.0075, 0.392], ["N", "8f", 0.162, 0.0997, 0.0575], ["N", "8f", 0.1772, 0.0775, 0.5781], ["N", "8f", 0.1766, 0.2275, 0.1553], ["H", "8f", 0.0645, 0.1471, 0.3691], ["H", "8f", 0.102, 0.3032, 0.559], ["H", "8f", 0.0699, 0.1979, 0.8365], ["H", "8f", 0.0861, 0.4336, 1.0051]], "relaxed_in": "r²SCAN+rVV10", "starting_structure": "a measured one from the Crystallography Open Database", "slab": {"atoms": 248, "thickness_A": 26.1, "surface_cell": {"a": 6.81, "b": 15.63, "gamma": 90.0}}}, "values": {"surface_energy_J_per_m2": 0.33, "ionisation_energy_eV": 5.06, "electron_affinity_eV": 3.27, "ionisation_energy_hse06_eV": 5.89, "electron_affinity_hse06_eV": 2.79, "gap_at_face_eV": 1.79, "tensile_surface_stress_averaged_over_directions_N_per_m": -0.1, "outer_atoms_move_out_from_slab_middle_A": {"Ag": -0.8}}, "ground_state": {"method": "r²SCAN+rVV10", "program": "dft", "energy_above_hull_meV_per_atom": 286, "magnetic_order": "none"}, "notes_on_the_results": {"notes": ["Relaxing moves Ag atoms by up to 2.6 Å, so the values are of a face that has rearranged, and may no longer end as it was cut.", "The band edges in HSE06 rest on its gap for the crystal, of 3.10 eV. If this gap lies between the filled and the empty d levels of Fe, HSE06 may overstate it, since in pyrite it sets such levels over 1 eV farther apart than GW does (Zhang and Jiang, 2021, Front. Chem. 9, 747972).", "The remaining notes are on the crystal's structure and ground state.", "Its volume ends 12% smaller and its cell's c ends 7% shorter than in the measured structure from which it began, which is beyond the usual error.", "An atom of Fe has a shortest bond of 1.89 Å, against 2.12 in the starting structure. So it may have ended in a lower spin state than the real crystal's, and then the structure, moments and gap aren't the real one's."]}, "run_times": {"this_property": ["The learned potential PET-OMat, first guess at the structure, which DFT may not use (62 atoms): 25 s on 4 vCPUs (AMD EPYC).", "The learned potential PET-OMat, screening and relaxations of candidate slabs, 5 runs: from 11 s (at most 128 atoms) to 16 min (at most 200 atoms, 6 faces) on 16 vCPUs (AMD EPYC), summing to 55 min.", "r²SCAN+rVV10 relaxation in a fixed cell, 5 runs (cell with vacuum): from 81 s (124 atoms, 6 k-points, 8 steps) to 6.7 min (186 atoms, 2 k-points, 17 steps) on 16 vCPUs (Intel Xeon), summing to 19 min.", "r²SCAN+rVV10 single point, 10 runs: from 14 s (124 atoms, 12 k-points) to 4.2 min (248 atoms, 6 k-points, cell with vacuum) on 16 vCPUs, summing to 11 min.", "r²SCAN+rVV10 single point with band energies, 4 runs: from 13 s (62 atoms, 12 k-points, bands at 1 k-point) to 6.6 min (248 atoms, 6 k-points, bands at 14 k-points, cell with vacuum) on 16 vCPUs (Intel Xeon), summing to 10 min.", "HSE06 single point (62 atoms, 20 k-points): 61 s on 32 vCPUs (Intel Xeon).", "HSE06 single point, 2 runs (124 atoms, 2 k-points, cell with vacuum): 1.7 to 2.1 min each on 16 vCPUs (Intel Xeon).", "Together these used 27 vCPU-hours.", "These runs were for 3 cuts of its faces together."]}}